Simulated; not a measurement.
{"formula": "La2IrTe", "space_group": "R3m", "property": "orbital make-up of the electronic states", "method": {"name": "r²SCAN+rVV10, with Löwdin's projections of the states", "program": "our DFT code", "known_error": "In our tests on 61 crystals, our DFT code and VASP agreed within 0.05 eV on a centre and 1 point on a share nine times in ten, but another choice of orbitals often changes a share by 10 to 60% of itself, and typically moves a centre by 0.1 eV, or by 0.3 for an early metal's d and 0.7 for a metal's p."}, "notes": ["Our DFT code projects the states on free atoms' orbitals, made orthogonal by Löwdin's method, and our own script averages over energy, so counts and shares are approximate.", "A shell's centre is the mean energy of the middle 80% of its filled states, over all its element's atoms, and its marks are the means around their 10% and 90% points. Its count includes its share of the bonds, so a formally empty shell has one too.", "Energies are from the Fermi level, and states are counted down to −12 eV, or −17 for La 5d, Te 5s and Te 5p. A shell may have gaps between its marks, so its centre is a mean and needn't be a level. Weight in a distant band can pull a mark far out, and the centre too.", "Densities of states are of both spins, and are converged to about 5%, except beside narrow peaks and in dips. Those at the Fermi level are averaged over about 0.1 eV, so beside a steep edge they take in its tail.", "The rest of the states lies in shells that aren't named, such as most elements' outer s, or in no orbital, as between the atoms. Most metals' empty p shells aren't projected on, so their neighbours' counts and shares take in part of that weight.", "The d shell of La is wide enough to take in part of the neighbours' states, so its weight in the filled states and at the Fermi level can be too high.", "The f shell of La is empty in the free atom, so its count is mixed in from other states, and its weight in the filled states and at the Fermi level depends much on the projection.", "These states are calculated without spin–orbit coupling, which would split Ir 5d and Te 5p."], "caution": "The crystal's structure or ground state is in some doubt; see the notes after the results.", "values": {"filled_shells": {"La 5d": {"electrons_per_atom": 2.0, "centre_eV": -2.71, "lower_mark_eV": -5.1, "upper_mark_eV": -0.5}, "La 4f": {"electrons_per_atom": 0.2, "centre_eV": -2.17, "lower_mark_eV": -3.2, "upper_mark_eV": -1.0}, "Ir 5d": {"electrons_per_atom": 8.1, "centre_eV": -2.41, "lower_mark_eV": -3.2, "upper_mark_eV": -1.8}, "Te 5s": {"electrons_per_atom": 1.7, "centre_eV": -11.17, "lower_mark_eV": -11.4, "upper_mark_eV": -10.5}, "Te 5p": {"electrons_per_atom": 4.5, "centre_eV": -2.8, "lower_mark_eV": -4.0, "upper_mark_eV": -1.6}}, "states_at_the_fermi_level_per_eV_per_atom": 0.8, "mean_states_per_eV_per_atom_in_ranges_from_the_fermi_level": {"−1.5 to 0 eV": 0.2, "−0.3 to 0 eV": 0.68, "0 to 0.3 eV": 0.72, "0 to 1.5 eV": 0.82}, "shares_at_the_fermi_level_percent": {"La 5d": 61, "Te 5p": 7, "La 4f": 5, "Ir 5d": 4, "Te 5s": 1, "the rest": 22}, "states_at_the_fermi_level_per_eV_per_atom_of_its_element": {"La 5d": 0.97, "La 4f": 0.078, "Ir 5d": 0.14, "Te 5s": 0.033, "Te 5p": 0.21}}, "structure": {"cell": {"a": 4.254, "c": 23.103}, "sites": [["La", "3a", 0, 0, 0], ["La", "3a", 0, 0, 0.1956], ["Ir", "3a", 0, 0, 0.5974], ["Te", "3a", 0, 0, 0.7646]], "relaxed_in": "r²SCAN+rVV10", "starting_structure": "a calculated one from the Alexandria database"}, "ground_state": {"method": "r²SCAN+rVV10", "program": "our DFT code", "energy_above_hull_meV_per_atom": 72, "magnetic_order": "none"}, "notes_on_the_results": {"notes": ["Within 1.5 eV of the Fermi level the density of states, per eV and atom and averaged over about 0.1 eV, is highest (1.43) at +1.30 eV. It stays above half of that from +0.63 to +1.48 eV. Within 1.5 eV of the Fermi level it is lowest (0.006) at −1.20 eV.", "The remaining notes are on the crystal's structure and ground state.", "Another structure of this formula, one from Alexandria in space group R-3m, lies 51 meV per atom below the crystal."]}, "run_times": {"this_property": ["Our DFT code, r²SCAN+rVV10 single point with density of states (4 atoms, 10×10×10 k-mesh, 18×18×18 k-mesh for the density of states): 52 s on 16 vCPUs (Intel Xeon)."]}}